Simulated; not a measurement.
{"series": "Loss of a proton from Cu(II) with 2 × L, at a net charge of +2", "what_changes": "the ligand L", "about": "These values are gathered from the members' own records, and the series may have further members that aren't given here. A pair of members is compared in the methods that have both. The methods disagree on it if two put it in opposite orders, each by more than any stated margin, and it's otherwise too close to tell if one is within that margin. Signs are counted likewise. A percentage is null where the mean size is within the margin. Agreement between methods doesn't show that they're right.", "quantities": [{"quantity": "pKa, with 12 outer waters", "methods_and_checks": ["Single points in def2-TZVPD and SMD water, with any CCSD(T) in a local approximation (DLPNO) and near its basis limit, on B3LYP-D4's structures and vibrations of the lowest forms that a learned potential proposed, at 25 °C. Any CCSD(T) has ωB97M-V's outer waters. All methods share their arrangements, which scatter by about 6 kJ/mol a solute, so small differences between members may be chance. Against 183 pKa values of complexes and oxoacids that were measured, or follow from measured constants, ωB97M-V's values with 12 outer waters were 1.6 powers of ten off on average (26% of their mean size), with a mean error of −0.3. The other methods' average misses were: PBE0-D3(BJ) 2.2, r²SCAN-D4 2.6, CCSD(T) 2.1 (on 81). Between like-charged cases that differ only in the ion or the ligand, the 1548 changes were off by 55% of their measured mean size, and 90% of the 1221 of a power of ten or more had the right sign. Within one oxidation state, the 563 changes were off by 80% of their measured mean size, and 85% of the 362 of a power of ten or more had the right sign. The check of ωB97M-V, whose marks were 2 powers of ten, 50% and 85%, was missed. "], "members": [{"member": "1,2,4-triazole", "note": "[Cu(C₂H₃N₃)₂(H₂O)₃]²⁺ ⇌ [Cu(C₂H₂N₃)(C₂H₃N₃)(H₂O)₃]⁺ + H⁺.", "ωB97M-V": 4.4, "PBE0-D3(BJ)": 2.3, "r²SCAN-D4": 1.8}, {"member": "ammonia", "note": "[Cu(NH₃)₂(H₂O)₄]²⁺ ⇌ [Cu(NH₃)₂(OH)(H₂O)₂]⁺ + H₂O + H⁺.", "ωB97M-V": 7.8, "PBE0-D3(BJ)": 5.0, "r²SCAN-D4": 4.6}, {"member": "imidazole", "note": "[Cu(C₃H₄N₂)₂(H₂O)₃]²⁺ ⇌ [Cu(C₃H₄N₂)₂(OH)(H₂O)₂]⁺ + H⁺.", "ωB97M-V": 7.4, "PBE0-D3(BJ)": 5.7, "r²SCAN-D4": 5.2}, {"member": "pyrazole", "note": "[Cu(C₃H₄N₂)₂(H₂O)₄]²⁺ ⇌ [Cu(C₃H₄N₂)₂(OH)(H₂O)₂]⁺ + H₂O + H⁺.", "ωB97M-V": 7.4, "PBE0-D3(BJ)": 4.7, "r²SCAN-D4": 3.2}], "agreement": {"margin": 0.5, "all methods": {"on_each_member's_sign": {"agree": 4, "disagree": 0}, "on_each_pair's_order": {"agree": 3, "disagree": 0, "too_close_to_tell": 3}}, "PBE0-D3(BJ) against ωB97M-V": {"on_each_member's_sign": {"agree": 4, "disagree": 0}, "on_each_pair's_order": {"agree": 3, "disagree": 0, "too_close_to_tell": 3}, "mean_difference": -2.33, "mean_absolute_difference_as_percent_of_the_mean_size": 34.4, "mean_absolute_difference_in_changes_between_members_as_percent_of_their_mean_size": 38.2}, "r²SCAN-D4 against ωB97M-V": {"on_each_member's_sign": {"agree": 4, "disagree": 0}, "on_each_pair's_order": {"agree": 3, "disagree": 0, "too_close_to_tell": 3}, "mean_difference": -3.05, "mean_absolute_difference_as_percent_of_the_mean_size": 45.2, "mean_absolute_difference_in_changes_between_members_as_percent_of_their_mean_size": 64.7}}}, {"quantity": "pKa, with no outer waters", "methods_and_checks": ["Single points in def2-TZVPD and SMD water, with any CCSD(T) in a local approximation (DLPNO) and near its basis limit, on B3LYP-D4's structures and vibrations of the lowest forms that a learned potential proposed, at 25 °C. Each species' form was chosen by ωB97M-V, allowing for outer waters, and so needn't be its lowest without them, or in another method. Against 184 pKa values of complexes and oxoacids that were measured, or follow from measured constants, ωB97M-V's values with no outer waters were 3.7 powers of ten off on average (61% of their mean size), with a mean error of −1.6. The other methods' average misses were: PBE0-D3(BJ) 3.7, r²SCAN-D4 3.6, LC-ωPBE-D3(BJ) 3.8, CCSD(T) 4.3 (on 98). Between like-charged cases that differ only in the ion or the ligand, the 1583 changes were off by 91% of their measured mean size, and 87% of the 1256 of a power of ten or more had the right sign. Within one oxidation state, the 564 changes were off by 118% of their measured mean size, and 85% of the 363 of a power of ten or more had the right sign. The check of ωB97M-V, whose marks were 2 powers of ten, 50% and 85%, was missed. "], "members": [{"member": "1,2,4-triazole", "note": "[Cu(C₂H₃N₃)₂(H₂O)₃]²⁺ ⇌ [Cu(C₂H₂N₃)(C₂H₃N₃)(H₂O)₃]⁺ + H⁺.", "ωB97M-V": 2.4, "PBE0-D3(BJ)": 4.7, "r²SCAN-D4": 3.2, "LC-ωPBE-D3(BJ)": 5.6}, {"member": "ammonia", "note": "[Cu(NH₃)₂(H₂O)₄]²⁺ ⇌ [Cu(NH₃)₂(OH)(H₂O)₂]⁺ + H₂O + H⁺.", "ωB97M-V": 6.0, "PBE0-D3(BJ)": 8.1, "r²SCAN-D4": 6.5, "LC-ωPBE-D3(BJ)": 7.6}, {"member": "imidazole", "note": "[Cu(C₃H₄N₂)₂(H₂O)₄]²⁺ ⇌ [Cu(C₃H₄N₂)₂(OH)(H₂O)₂]⁺ + H₂O + H⁺.", "ωB97M-V": 5.2, "PBE0-D3(BJ)": 7.4, "r²SCAN-D4": 5.4, "LC-ωPBE-D3(BJ)": 6.9}, {"member": "pyrazole", "note": "[Cu(C₃H₄N₂)₂(H₂O)₄]²⁺ ⇌ [Cu(C₃H₄N₂)₂(OH)(H₂O)₂]⁺ + H₂O + H⁺.", "ωB97M-V": 4.1, "PBE0-D3(BJ)": 6.2, "r²SCAN-D4": 4.3, "LC-ωPBE-D3(BJ)": 5.9}], "agreement": {"margin": 0.5, "all methods": {"on_each_member's_sign": {"agree": 4, "disagree": 0}, "on_each_pair's_order": {"agree": 5, "disagree": 0, "too_close_to_tell": 1}}, "PBE0-D3(BJ) against ωB97M-V": {"on_each_member's_sign": {"agree": 4, "disagree": 0}, "on_each_pair's_order": {"agree": 6, "disagree": 0}, "mean_difference": 2.18, "mean_absolute_difference_as_percent_of_the_mean_size": 49.2, "mean_absolute_difference_in_changes_between_members_as_percent_of_their_mean_size": 5.9}, "r²SCAN-D4 against ωB97M-V": {"on_each_member's_sign": {"agree": 4, "disagree": 0}, "on_each_pair's_order": {"agree": 6, "disagree": 0}, "mean_difference": 0.425, "mean_absolute_difference_as_percent_of_the_mean_size": 9.6, "mean_absolute_difference_in_changes_between_members_as_percent_of_their_mean_size": 17.6}, "LC-ωPBE-D3(BJ) against ωB97M-V": {"on_each_member's_sign": {"agree": 4, "disagree": 0}, "on_each_pair's_order": {"agree": 5, "disagree": 0, "too_close_to_tell": 1}, "mean_difference": 2.08, "mean_absolute_difference_as_percent_of_the_mean_size": 46.9, "mean_absolute_difference_in_changes_between_members_as_percent_of_their_mean_size": 41.2}}}]}